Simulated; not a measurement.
{"formula": "Sc5NiPd2", "space_group": "Pbam", "property": "optical response and colour of a metal", "method": {"name": "r²SCAN", "program": "dft", "known_error": "In our tests on 21 metals, its reflectance near 633 nm missed the measured one by 4 percentage points in the median, but by 19 to 28 in copper, TiN and AuAl₂, and in an earlier test by 38 in VN."}, "notes": ["The spectrum is that of independent particles, without local fields or spin–orbit coupling. The free electrons' damping isn't calculated, but taken as 0.1 eV. The transitions between bands are smeared by 0.1 eV, and their lifetimes, which would smooth peaks and dips, are left out.", "A reflectance is a flat surface's at normal incidence, and the colour is that of its mirror reflection in daylight. They and ε are means over polarisations. The film is free-standing and has that mean ε, and the sunlight is AM1.5G. The sphere is far smaller than the wavelength, and a value for a range is a mean over photon energy. The dip is the lowest clear local minimum from 390 to 750 nm, and its place is only rough.", "The lowest plasmon is taken as the first energy at which ε₁ rises through zero with an ε₂ under 2, or under 5 if that zero is sharp. The strongest peak of energy loss can lie far higher. Over 8 eV ε₁ often grazes zero, so the plasmon can be many eV wide, and another zero could have counted. Its energy hasn't been tested against measurement."], "values": {"unscreened_plasma_energy_of_free_electrons_eV": 2.4, "least_unscreened_plasma_energy_over_polarisations_eV": 1.87, "polarisation_of_plasmon_and_onset": "along c", "lowest_plasmon_eV": 12.1, "interband_onset_eV": null, "reflectance_percent": {"450 nm": 42, "550 nm": 46, "633 nm": 52, "650 nm": 52}, "permittivity_at_633_nm": {"ε1": -2.2, "ε2": 15}, "dip_in_reflectance": {"wavelength_nm": 410, "reflectance_percent": 40}, "interband_ε2": {"0.5 eV": 65, "0.75 eV": 41, "1 eV": 36, "1.25 eV": 31, "1.5 eV": 22, "2 eV": 14, "3 eV": 11, "5 eV": 7.3}, "plasmonic_quality_−ε1/ε2_at_633_nm": 0.15, "colour_CIELAB": {"L*": 74, "a*": 4, "b*": 5, "C*": 7}, "sunlight_absorbed_by_an_opaque_piece_percent": 45, "daylight_through_a_10_nm_film_percent": 34, "width_of_hyperbolic_range_eV": 0.0, "absorption_of_a_small_sphere_in_water_um2_per_um3": {"400 to 700 nm": 19, "700 to 1350 nm": 6.1}, "mean_interband_ε2_from_800_to_2500_nm": 36}, "structure": {"cell": {"a": 6.196, "b": 10.843, "c": 4.55}, "sites": [["Sc", "2a", 0, 0, 0], ["Sc", "4g", 0.1499, 0.2882, 0], ["Sc", "4h", 0.1731, 0.5979, 0.5], ["Ni", "2c", 0, 0.5, 0], ["Pd", "4h", 0.0991, 0.8559, 0.5]], "relaxed_in": "r²SCAN", "starting_structure": "a calculated one from the Alexandria database"}, "ground_state": {"method": "r²SCAN", "program": "dft", "energy_above_hull_meV_per_atom": 50, "magnetic_order": "none"}, "notes_on_the_results": {"notes": ["The free electrons' plasma energy is 2.40 eV (1.9 along a, 2.4 along b and 2.9 along c). The plasmon is given for light polarised along c, where the crystal conducts best. That polarisation's ε₁ first rises through zero at 2.19 eV, but with an ε₂ of 8.2 that is too damped to count as a plasmon. The lowest zero that is sharp, or has little loss, is the plasmon at 12.10 eV.", "For light polarised along c, the ε₂ of the transitions between bands is already over 1 at 0.3 eV, the lowest energy that is looked at, so no onset is given. A clear window, in which it stays under 1 just above the plasmon, is looked for only where the plasmon lies under 5 eV.", "At 633 nm, depending on the polarisation, it reflects 52% along a, 55% along b and 49% along c, a contrast of 6 points.", "The absorption of a small sphere of it in water has no strong, clear peak between 0.5 and 5 eV, but rises to 70 μm² per μm³ by 5 eV. The sphere's plasmon needs ε₁ near −3.5 and a small ε₂.", "From 0.77 eV to 1.31 eV, ε₁ is negative for one polarisation and positive for another, and that is the widest of several such stretches. But to count as hyperbolic it has to be larger in size than ε₂ in both, and no such range is 0.05 eV wide. Within that stretch it comes nearest at 0.92 eV, where ε is 4.8 + 35i along a, −1.2 + 43i along b and −6.8 + 34i along c."]}, "run_times": {"this_property": ["r²SCAN single point with independent-particle optics (16 atoms, 210 k-points, 105-point k-mesh for the optics, 279 bands, k·p interpolation between the k-points): 40 s on 16 vCPUs (AMD EPYC)."]}}